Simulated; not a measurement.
{"formula": "Sr3B2N4", "space_group": "Immm", "property": "spin–orbit splittings at the band edges", "method": {"name": "r²SCAN with spin–orbit coupling", "program": "dft", "known_error": "In our tests on 11 semiconductors with no atom heavier than tellurium, r²SCAN's split-off energies were typically 5% under the measured ones (in Carrier and Wei, arXiv:cond-mat/0403409), while its gaps are usually too narrow, and its spin splittings have had only one test against measurement (Sakano et al., arXiv:1205.3005)."}, "notes": ["The bands, and so the gap, were made self-consistent with spin–orbit coupling, with no atom moved.", "The crystal has an inversion, which with time reversal keeps every level twofold, so no band's spins are split.", "Coordinates of k are in the reciprocal axes of the conventional cell.", "The remaining notes are on the crystal's structure and ground state.", "The gap in r²SCAN is typically 20 to 30% too narrow, by our tests."], "caution": "The crystal's structure or ground state is in some doubt; see the notes after the results.", "structure": {"cell": {"a": 3.79, "b": 6.805, "c": 11.191}, "sites": [["Sr", "2a", 0, 0, 0], ["Sr", "4j", 0.5, 0, 0.2989], ["B", "4h", 0, 0.2206, 0.5], ["N", "8l", 0, 0.2477, 0.3815]], "relaxed_in": "r²SCAN", "starting_structure": "a calculated one from the Open Quantum Materials Database"}, "values": {"r²SCAN_gap_without_the_coupling_eV": 1.83, "r²SCAN_gap_with_the_coupling_eV": 1.83, "valence_top_at": "near k = (0.22, 0, 1)", "conduction_bottom_at": "Γ", "valence_spin_splitting_meV": 0, "valence_spin_splitting_coefficient_α_eV_Å": 0, "conduction_spin_splitting_meV": 0, "conduction_spin_splitting_coefficient_α_eV_Å": 0}, "ground_state": {"method": "r²SCAN", "program": "dft", "energy_above_hull_meV_per_atom": 52, "magnetic_order": "none"}, "notes_on_the_results": {"notes": ["Without the coupling, neither edge is a threefold level that lies clear of the other bands, so no split-off energy is given.", "The remaining notes are on the crystal's structure and ground state.", "The crystal lies 52 meV per atom above another structure of this formula, one from OQMD in space group P2_12_12_1."]}, "run_times": {"this_property": ["r²SCAN+SOC single point with band energies (9 atoms, 72 k-points, with a search for the band edges over many further k-points): 8 s on 16 vCPUs (AMD EPYC)."]}}